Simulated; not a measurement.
{"material": "amorphous SiO₂/largely crystalline HfO₂ with an oxide layer of 75% Pm and 25% Sn", "family": "dipole layers between amorphous silica and largely crystalline hafnia", "design": {"dopant": "Sn", "codopant": "Pm", "share": 75}, "added_cations_1e14_per_cm2": {"Pm": 5.44, "Sn": 1.81}, "method": "Learned potentials made this structure. NEP89 quenched the two films, and PET-MAD relaxed them, and then, with every mass set to 25 u, melted the middle of the stack at 5000 K, held it at 3200 K for 4.5 ps, cooled it to 1400 K in 9 ps and then to 100 K, and relaxed it. r²SCAN in our DFT code at 500 eV (PAW, Γ point, dipole correction) then relaxed it for up to 12 steps, towards 0.12 eV/Å. Atoms tagged 0 stayed where the potentials put them, and those tagged 2 moved as one body. The undoped stacks' and crystalline oxides' values were calculated beforehand in our DFT code, with the same PAW files. A threshold shift is the vacuum step of a blank, which is the same stack with a layer of HfO₂, less this stack's. The learned potential is poor for open 4f shells, so it melted La in place of Pm, and only the DFT relaxation tells the two apart. There Pm is trivalent, with its 4f electrons held in the core, so their levels are left out of the gap.", "check_against_measurements": "This method missed its check: for six elements, differences between mean shifts were 0.32 V off, where 0.25 was allowed and predicting no change gives 0.44. That supports a large change's direction, and not its size. The other quantities are unchecked. No measured shift was compared for Pm. No measured shift was compared for Sn.", "limits": "There is no silicon channel, gate metal or fixed charge, and the layer was put at the interface by hand. The potentials have no explicit long-range electrostatics. PET-MAD's energies favour large dipoles more than r²SCAN's do, so it probably exaggerates differences between layers. The slab's free faces can set its gap. The melt's height is fixed by an assumed volume for each oxide, which the added thickness mostly repeats.", "note": "This is one small glass. Its step scatters from glass to glass by 0.6 to 1.2 V, depending on the layer, so only the mean of many is a prediction. A state's shares are as our DFT code divides it among the atoms, and another division would give other shares.", "caution": "Some of these results are doubtful; see the notes after them.", "zero_of_the_shifts": "The blank only adds HfO₂ to HfO₂, which should shift nothing, yet its vacuum step lies 0.26 ± 0.05 V from that of the stack with no layer, for an unknown cause. So the zero of these shifts is unsure by about that much, and those from the blank were mostly more negative than the measured ones.", "threshold_shift_of_all_cells_V": {"mean": -0.425, "standard_error": 0.08, "cells": 123, "mean_from_the_stack_with_no_layer": -0.168}, "r2SCAN": {"vacuum_step_hafnia_less_silica_eV": -2.719, "slab_gap_eV": 2.906, "highest_filled_state_shares": {"O": 0.95, "Si": 0.04, "Hf": 0.0, "Pm": 0.01, "Sn": 0.0}, "lowest_empty_state_shares": {"O": 0.46, "Si": 0.0, "Hf": 0.46, "Pm": 0.0, "Sn": 0.08}, "threshold_shift_V": 1.148, "largest_force_left_eV_per_angstrom": 0.171, "dopants": {"Pm": {"effective_coordination_number": 4.89, "oxygen_bond_angstrom": 2.341, "share_of_its_oxygens_on_Si": 0.58, "share_of_its_oxygens_on_Hf": 0.29}, "Sn": {"effective_coordination_number": 5.24, "oxygen_bond_angstrom": 2.048, "share_of_its_oxygens_on_Si": 0.09, "share_of_its_oxygens_on_Hf": 0.82}}, "Si_O_Si_bridges": 41, "oxygens_on_one_Si": 14, "O_O_bonds": 0}, "structure_from_the_learned_potentials": {"cell_angstrom": [10.5, 10.5, 29.0], "elements": "O Si Si O O Si Si O O Si O O O O O O Si Si O O O O O Si O O O O O Si O O Si Si Si O O O O O Si O Si O O Si O Si O O O O O O Si Si Si O Si O Si O O O O O Si Si Si O O O O O O O Hf O O Hf Hf O Hf O Hf O O Hf O O O Hf O O Hf O Hf O O Hf O O O O Hf O O O Hf Hf O O O Hf O Hf O Hf O O O Hf O Hf O Hf O O O Hf O O Hf O O Hf O Hf O O O Hf O O O O O Pm O Pm Pm Pm O O O O Pm O O Sn O Sn O Pm O", "tags": "011101101001001000001100111100000101100011010011010001100011010011011000122121121211212112122221111211222212211222212111211221121211122122112122111111111111111111111", "positions_angstrom": [[3.617, 1.126, 7.217], [1.592, 1.315, 10.652], [8.089, 1.054, 11.858], [8.49, 1.327, 10.286], [2.63, 7.328, 5.391], [7.089, 6.235, 11.706], [0.491, 4.109, 11.645], [6.095, 4.151, 5.628], [7.536, 7.512, 12.589], [1.507, 3.139, 6.013], [9.418, 0.23, 5.844], [1.967, 8.138, 9.865], [2.141, 4.634, 5.774], [0.182, 6.115, 5.836], [6.001, 3.039, 10.05], [10.441, 2.784, 5.681], [6.279, 2.517, 5.818], [1.749, 6.162, 6.167], [7.219, 9.412, 6.696], [8.988, 1.961, 7.767], [4.334, 10.218, 13.185], [2.798, 1.815, 9.729], [2.459, 2.173, 5.117], [8.832, 9.543, 6.797], [6.587, 5.088, 12.71], [4.917, 0.815, 10.857], [10.119, 7.14, 10.923], [7.735, 9.975, 11.846], [9.32, 8.074, 6.401], [2.61, 7.685, 8.486], [4.846, 8.746, 6.158], [6.202, 2.205, 7.417], [6.778, 5.261, 6.618], [8.059, 8.967, 13.1], [9.443, 6.507, 6.772], [0.403, 0.85, 9.67], [6.766, 1.984, 12.262], [1.699, 2.822, 7.608], [9.465, 6.393, 8.404], [7.808, 2.2, 5.366], [0.337, 5.31, 16.522], [5.686, 6.654, 10.844], [3.26, 8.761, 5.934], [10.443, 4.61, 10.19], [5.09, 1.649, 5.101], [9.194, 1.832, 6.143], [4.348, 8.812, 10.814], [4.018, 10.213, 11.614], [9.324, 9.931, 8.296], [8.052, 5.717, 10.536], [3.969, 6.852, 8.8], [2.619, 8.9, 7.412], [6.53, 4.688, 8.118], [9.85, 4.132, 12.767], [5.415, 2.279, 11.364], [3.077, 2.262, 8.244], [6.088, 8.315, 7.064], [6.265, 6.781, 6.573], [9.562, 5.992, 9.978], [2.344, 0.079, 11.479], [3.602, 1.123, 5.586], [4.304, 3.069, 12.193], [8.343, 5.433, 6.274], [1.749, 6.509, 7.774], [9.017, 1.469, 13.109], [8.332, 2.164, 16.118], [5.746, 3.326, 8.495], [9.406, 0.917, 9.004], [5.005, 7.706, 9.8], [5.972, 8.356, 8.696], [3.092, 10.142, 5.084], [4.138, 3.494, 8.344], [1.791, 4.929, 12.174], [0.292, 7.809, 21.893], [0.341, 9.561, 23.848], [9.198, 9.565, 17.013], [1.707, 9.559, 22.373], [1.286, 1.167, 14.901], [4.012, 6.686, 19.681], [6.955, 2.552, 22.391], [0.336, 7.866, 19.82], [5.544, 0.807, 21.903], [7.712, 2.467, 17.927], [3.39, 4.298, 19.021], [9.547, 4.303, 23.483], [4.208, 6.2, 17.008], [8.399, 9.556, 23.913], [10.417, 4.553, 19.782], [9.542, 6.215, 16.837], [8.067, 4.302, 22.104], [6.623, 2.498, 20.241], [6.955, 6.053, 22.391], [3.142, 9.557, 23.907], [8.401, 6.056, 23.913], [1.706, 2.558, 22.37], [6.742, 9.624, 20.254], [2.69, 6.043, 18.346], [1.072, 2.656, 20.0], [3.206, 3.242, 16.568], [6.959, 9.554, 22.386], [1.547, 9.617, 20.262], [4.031, 2.25, 20.04], [5.585, 2.552, 23.863], [5.54, 4.302, 21.905], [1.705, 6.059, 22.372], [2.821, 7.809, 22.089], [5.808, 3.429, 18.027], [8.07, 7.804, 22.099], [9.545, 7.805, 23.483], [5.235, 4.057, 19.851], [9.442, 6.394, 19.573], [5.541, 7.798, 21.904], [8.4, 2.552, 23.916], [9.548, 0.806, 23.482], [5.586, 6.051, 23.864], [2.858, 9.638, 18.064], [0.29, 4.308, 21.891], [5.344, 0.753, 19.66], [6.946, 5.111, 16.489], [1.392, 6.015, 20.243], [0.343, 2.558, 23.848], [2.779, 2.435, 18.352], [4.02, 0.88, 17.913], [4.288, 4.306, 23.485], [5.585, 9.555, 23.854], [5.063, 4.221, 16.166], [5.703, 2.689, 15.112], [2.824, 0.807, 22.087], [1.483, 0.732, 18.158], [4.289, 7.805, 23.485], [6.558, 5.825, 20.009], [9.542, 9.402, 19.844], [0.23, 0.713, 19.767], [2.82, 4.311, 22.089], [0.341, 6.056, 23.849], [5.611, 7.746, 19.801], [0.295, 0.812, 21.891], [4.29, 0.805, 23.483], [9.031, 1.297, 18.952], [3.539, 8.917, 16.303], [8.072, 0.805, 22.096], [7.948, 5.975, 17.985], [3.143, 2.558, 23.9], [3.143, 6.059, 23.904], [7.064, 7.842, 18.304], [9.655, 8.982, 13.415], [6.637, 0.621, 18.038], [4.059, 5.357, 12.326], [1.686, 6.208, 16.243], [8.114, 3.606, 14.105], [1.14, 8.216, 11.979], [5.409, 0.35, 15.029], [8.714, 4.105, 18.714], [1.076, 2.513, 11.616], [4.338, 9.381, 19.412], [2.884, 7.418, 13.496], [1.892, 3.051, 14.37], [7.246, 9.616, 14.388], [0.089, 4.139, 15.483], [3.322, 7.063, 15.361], [1.7, 7.912, 18.32], [8.04, 9.705, 18.535], [4.116, 5.234, 14.634], [9.717, 0.247, 15.17], [0.911, 4.695, 18.01]]}, "structure_after_r2SCAN": {"cell_angstrom": [10.5, 10.5, 29.0], "elements": "O Si Si O O Si Si O O Si O O O O O O Si Si O O O O O Si O O O O O Si O O Si Si Si O O O O O Si O Si O O Si O Si O O O O O O Si Si Si O Si O Si O O O O O Si Si Si O O O O O O O Hf O O Hf Hf O Hf O Hf O O Hf O O O Hf O O Hf O Hf O O Hf O O O O Hf O O O Hf Hf O O O Hf O Hf O Hf O O O Hf O Hf O Hf O O O Hf O O Hf O O Hf O Hf O O O Hf O O O O O Pm O Pm Pm Pm O O O O Pm O O Sn O Sn O Pm O", "tags": "011101101001001000001100111100000101100011010011010001100011010011011000122121121211212112122221111211222212211222212111211221121211122122112122111111111111111111111", "positions_angstrom": [[3.617, 1.126, 7.217], [1.608, 1.167, 10.511], [8.137, 0.727, 11.734], [8.574, 1.171, 10.24], [2.63, 7.328, 5.391], [7.114, 5.934, 11.584], [0.448, 3.868, 11.48], [6.095, 4.151, 5.628], [7.582, 7.171, 12.525], [1.507, 3.139, 6.013], [9.418, 0.23, 5.844], [1.957, 8.183, 9.831], [2.141, 4.634, 5.774], [0.182, 6.115, 5.836], [5.964, 3.001, 10.056], [10.441, 2.784, 5.681], [6.279, 2.517, 5.818], [1.749, 6.162, 6.167], [7.219, 9.412, 6.696], [8.988, 1.961, 7.767], [4.35, 10.173, 13.041], [2.835, 1.866, 9.756], [2.459, 2.173, 5.117], [8.832, 9.543, 6.797], [6.545, 4.727, 12.468], [4.984, 0.616, 10.641], [10.3, 6.793, 10.954], [7.761, 9.654, 11.72], [9.32, 8.074, 6.401], [2.61, 7.685, 8.486], [4.846, 8.746, 6.158], [6.202, 2.205, 7.417], [6.778, 5.261, 6.618], [8.129, 8.63, 12.966], [9.443, 6.507, 6.772], [0.514, 0.798, 9.415], [6.852, 1.705, 12.105], [1.699, 2.822, 7.608], [9.465, 6.393, 8.404], [7.808, 2.2, 5.366], [0.526, 4.536, 15.679], [5.725, 6.461, 10.73], [3.26, 8.761, 5.934], [10.519, 4.382, 9.974], [5.09, 1.649, 5.101], [9.194, 1.832, 6.143], [4.392, 8.642, 10.823], [4.06, 10.081, 11.481], [9.324, 9.931, 8.296], [8.113, 5.533, 10.408], [3.969, 6.852, 8.8], [2.619, 8.9, 7.412], [6.53, 4.688, 8.118], [9.672, 4.039, 12.405], [5.484, 2.026, 11.268], [3.077, 2.262, 8.244], [6.088, 8.315, 7.064], [6.265, 6.781, 6.573], [9.645, 5.794, 9.91], [2.396, -0.037, 11.333], [3.602, 1.123, 5.586], [4.315, 2.696, 12.136], [8.343, 5.433, 6.274], [1.749, 6.509, 7.774], [9.108, 1.11, 12.947], [8.628, 1.706, 15.684], [5.746, 3.326, 8.495], [9.463, 0.899, 8.931], [5.06, 7.608, 9.776], [5.972, 8.356, 8.696], [3.092, 10.142, 5.084], [4.138, 3.494, 8.344], [1.867, 4.438, 12.004], [0.358, 7.105, 21.061], [0.406, 8.856, 23.016], [9.807, 8.992, 16.823], [1.772, 8.855, 21.541], [1.484, 0.412, 14.352], [4.228, 5.659, 19.042], [7.021, 1.848, 21.56], [0.34, 7.251, 18.985], [5.61, 0.103, 21.071], [7.697, 1.883, 17.347], [3.262, 3.571, 18.299], [9.613, 3.599, 22.652], [4.33, 5.671, 16.43], [8.465, 8.852, 23.081], [10.522, 3.851, 18.964], [9.625, 5.319, 15.889], [8.132, 3.598, 21.273], [6.638, 1.788, 19.419], [7.021, 5.349, 21.559], [3.208, 8.853, 23.076], [8.467, 5.352, 23.081], [1.772, 1.854, 21.539], [6.771, 8.907, 19.452], [2.727, 5.353, 17.622], [1.085, 1.951, 19.207], [3.383, 2.589, 15.815], [7.024, 8.85, 21.555], [1.62, 8.959, 19.404], [4.071, 1.57, 19.217], [5.651, 1.848, 23.032], [5.605, 3.598, 21.073], [1.771, 5.355, 21.541], [2.887, 7.105, 21.257], [5.867, 3.028, 17.351], [8.135, 7.1, 21.268], [9.611, 7.101, 22.651], [5.111, 3.539, 19.09], [9.573, 5.76, 18.623], [5.607, 7.094, 21.073], [8.466, 1.848, 23.085], [9.613, 0.102, 22.65], [5.652, 5.346, 23.032], [2.864, 8.978, 17.359], [0.355, 3.603, 21.06], [5.392, 0.076, 18.89], [7.069, 4.506, 15.664], [1.44, 5.368, 19.443], [0.408, 1.854, 23.017], [2.83, 1.744, 17.528], [4.131, 0.179, 17.117], [4.354, 3.602, 22.654], [5.65, 8.85, 23.022], [5.19, 3.662, 15.435], [5.955, 2.033, 14.728], [2.889, 0.102, 21.255], [1.551, 0.108, 17.361], [4.354, 7.101, 22.654], [6.738, 5.217, 19.27], [9.52, 8.738, 19.382], [0.233, 0.008, 18.924], [2.885, 3.607, 21.257], [0.407, 5.352, 23.018], [5.688, 7.006, 18.955], [0.36, 0.108, 21.059], [4.355, 0.101, 22.652], [8.972, 0.654, 18.366], [3.627, 8.318, 15.642], [8.138, 0.101, 21.265], [8.09, 5.322, 17.168], [3.208, 1.853, 23.068], [3.208, 5.355, 23.073], [7.207, 7.203, 17.486], [9.741, 8.702, 13.22], [6.718, -0.079, 17.248], [4.057, 4.962, 11.794], [1.802, 5.566, 15.549], [8.206, 3.189, 13.766], [1.202, 8.085, 11.887], [5.49, -0.196, 14.921], [8.758, 3.48, 18.043], [0.916, 2.202, 11.546], [4.381, 8.622, 18.637], [3.017, 6.973, 12.903], [2.294, 2.273, 13.684], [7.389, 9.223, 14.3], [0.491, 3.308, 14.693], [3.423, 6.499, 14.745], [1.82, 7.217, 17.582], [8.156, 9.056, 17.881], [4.159, 4.731, 14.036], [9.95, -0.078, 14.837], [0.998, 3.974, 17.215]]}, "notes_on_the_results": {"known_limit": "Where our DFT code holds a lanthanide's 4f shell in the core, it uses pslibrary's PAW files with an added f projector. That projector was set by agreement with VASP, so a repeat in VASP isn't wholly independent. "}, "run_times": ["melt and quench of 2 cells with the learned potential PET-MAD, 64 runs (165 atoms): 2,199 to 6,314 s each on 4 vCPUs (AMD EPYC, Intel Xeon).", "r²SCAN relaxation in our DFT code, 126 runs (165 atoms): 157 to 1,215 s each on 16 vCPUs (AMD EPYC, Intel Xeon).", "HSE06 single point in our DFT code, 4 runs (165 atoms): 413 to 1,012 s each on 16 vCPUs (AMD EPYC, Intel Xeon)."]}